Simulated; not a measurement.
{"formula": "MgMnSi4O10", "space_group": "P4/ncc", "property": "refractive index and optical absorption", "method": {"name": "r²SCAN+U by independent particles, moved to HSE06's gap, without excitons, local fields, phonons or spin–orbit coupling", "program": "dft", "known_error": "We have no test on magnets, and in our tests on 54 other crystals with direct gaps over 1.2 eV, it missed the refractive index measured below the gap by 3% on average."}, "notes": ["In a magnet one shift for all transitions is crude, and those within an ion's own shell, which colour many such crystals, are missing.", "The onsets share the error of HSE06's gap. We have no test on such salts of divalent manganese, and in our tests on ten ionic halides without moments, to which it gave 4 to 6 eV, HSE06 was 1.1 to 2.6 eV narrower than the measured band gap.", "The remaining notes are on the crystal's structure and ground state.", "In our tests on oxides of divalent Mn or Ni, the gap in r²SCAN with a U was mostly too narrow, by up to 1.8 eV.", "r²SCAN+U can choose the wrong magnetic order, or give one to a crystal that really has none."], "caution": "Some of these results are doubtful; see the notes after them.", "values": {"refractive_index_at_long_wavelengths": 1.59, "electronic_permittivity": 2.53, "refractive_index_at_589_nm": 1.6, "refractive_index_at_589_nm_by_polarisation": {"across c": 1.61, "along c": 1.6}, "birefringence_at_long_wavelengths": 0.002, "birefringence_at_589_nm": 0.002, "abbe_number": 70, "onset_of_direct_absorption_at_1_per_μm_eV": 6.37, "onset_above_band_gap_eV": 1.97, "onset_of_direct_absorption_at_10_per_μm_eV": 7.65, "direct_absorption_at_589_nm_per_μm": 0, "efficiency_of_an_ideal_solar_cell_0.5_μm_thick_by_direct_absorption_percent": 0.0}, "structure": {"origin_choice": 2, "cell": {"a": 7.298, "c": 14.723}, "sites": [["Mg", "4b", 0.75, 0.25, 0], ["Mn", "4c", 0.25, 0.25, 0.0575], ["Si", "16g", 0.0117, 0.5935, 0.1446], ["O", "8f", 0.5618, 0.4382, 0.25], ["O", "16g", 0.0051, 0.1879, 0.8749], ["O", "16g", 0.0249, 0.6642, 0.4254]], "relaxed_in": "r²SCAN+U (U = 1.7 eV on Mn)", "starting_structure": "a calculated one from the Materials Project"}, "ground_state": {"method": "r²SCAN+U", "program": "dft", "energy_above_hull_meV_per_atom": 70, "magnetic_order": "antiferromagnetic", "kind_of_order_is_decided_in_this_method": false}, "notes_on_the_results": {"notes": ["Every transition is moved up by 1.08 eV, which makes the least direct gap 4.41 eV, as in HSE06. That is also its band gap.", "The transition across r²SCAN+U's least direct gap, at Γ, is forbidden or nearly so: its Kane energy 2|p|²/m is under 0.01 eV. No transition at that point up to 3.0 eV higher has a mean Kane energy of 1 eV.", "Direct absorption that is under 1 per μm, but can still matter in a thick piece, begins at the least direct gap of 4.41 eV.", "Some polarisation reaches 1 per μm at 5.76 eV, but from 5.81 to 6.37 eV none does, and only at 6.38 eV do they all. By axis, it is first reached at 5.76 eV across c and 6.38 eV along c. In between, the strongest absorption falls back to 0.34 per μm, at 6.06 eV.", "Up to 11 eV, the mean ε₂, smoothed by 0.1 eV, has peaks of 1.1 at 8.4 eV and 1.5 at 9.3 eV.", "A weaker band lies below the main absorption, and the onset at 1 per μm may be either's.", "The remaining notes are on the crystal's structure and ground state.", "The magnetic order is undecided, since the lowest states are too close to rank with confidence.", "The gap depends on the order: in r²SCAN+U and on the same k-points, another state, with a net moment of 2.5 μB per formula unit, has a gap that is 0.07 eV narrower."]}, "run_times": {"this_property": ["HSE06 single point with band energies (64 atoms, 8 k-points, bands at 3 k-points, spin-polarised): 1.9 min on 32 vCPUs (Intel Xeon).", "r²SCAN+U single point with independent-particle optics (64 atoms, 75 k-points, 397 bands, k·p interpolation between the k-points, spin-polarised): 7.8 min on 16 vCPUs (Intel Xeon).", "r²SCAN+U single point with independent-particle optics (64 atoms, 75 k-points, 1 k-point for the optics, 115 empty bands, spin-polarised): 1.8 min on 16 vCPUs (AMD EPYC).", "Together these used 3.6 vCPU-hours."]}}